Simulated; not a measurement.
{"formula": "La2NiPt6Ge", "space_group": "C2/m", "property": "optical response and colour of a metal", "method": {"name": "r²SCAN", "program": "dft", "known_error": "In our tests on 21 metals, its reflectance near 633 nm missed the measured one by 4 percentage points in the median, but by 19 to 28 in copper, TiN and AuAl₂, and in an earlier test by 38 in VN."}, "notes": ["The spectrum is that of independent particles, without local fields or spin–orbit coupling. The free electrons' damping isn't calculated, but taken as 0.1 eV. The transitions between bands are smeared by 0.1 eV, and their lifetimes, which would smooth peaks and dips, are left out.", "A reflectance is a flat surface's at normal incidence, and the colour is that of its mirror reflection in daylight. They and ε are means over polarisations. The film is free-standing and has that mean ε, and the sunlight is AM1.5G. The sphere is far smaller than the wavelength, and a value for a range is a mean over photon energy.", "r²SCAN misplaces the f levels of La, so the transitions from or to them are unreliable.", "The lowest plasmon is taken as the first energy at which ε₁ rises through zero with an ε₂ under 2, or under 5 if that zero is sharp. The strongest peak of energy loss can lie far higher. Over 8 eV ε₁ often grazes zero, so the plasmon can be many eV wide, and another zero could have counted. Its energy hasn't been tested against measurement."], "values": {"unscreened_plasma_energy_of_free_electrons_eV": 2.94, "least_unscreened_plasma_energy_over_polarisations_eV": 2.72, "polarisation_of_plasmon_and_onset": "in the direction in which the crystal conducts best", "lowest_plasmon_eV": 21.83, "interband_onset_eV": null, "reflectance_percent": {"450 nm": 56, "550 nm": 58, "633 nm": 59, "650 nm": 59}, "permittivity_at_633_nm": {"ε1": -0.51, "ε2": 26}, "interband_ε2": {"0.5 eV": 49, "0.75 eV": 35, "1 eV": 37, "1.25 eV": 36, "1.5 eV": 33, "2 eV": 25, "3 eV": 13, "5 eV": 6.9}, "plasmonic_quality_−ε1/ε2_at_633_nm": 0.02, "colour_CIELAB": {"L*": 81, "a*": 0, "b*": 2, "C*": 2}, "sunlight_absorbed_by_an_opaque_piece_percent": 42, "daylight_through_a_10_nm_film_percent": 19, "width_of_hyperbolic_range_eV": 0.0, "absorption_of_a_small_sphere_in_water_um2_per_um3": {"400 to 700 nm": 15, "700 to 1350 nm": 3.9}, "mean_interband_ε2_from_800_to_2500_nm": 37}, "structure": {"cell": {"a": 11.994, "b": 5.427, "c": 8.368, "beta": 132.96}, "sites": [["La", "4i", 0.2615, 0, 0.803], ["Ni", "2a", 0, 0, 0], ["Pt", "4i", 0.2476, 0, 0.386], ["Pt", "8j", -0.002, 0.2457, 0.7451], ["Ge", "2d", 0, 0.5, 0.5]], "relaxed_in": "r²SCAN", "starting_structure": "a calculated one from the Alexandria database"}, "ground_state": {"method": "r²SCAN", "program": "dft", "energy_above_hull_meV_per_atom": 86, "magnetic_order": "none"}, "notes_on_the_results": {"notes": ["The free electrons' plasma energy is 2.94 eV (3.2 at 25° from c, 2.9 along b and 2.7 at 18° from a). The plasmon is given for light polarised in the direction in which the crystal conducts best. That polarisation's ε₁ first rises through zero at 0.41 eV, but with an ε₂ of 67 that is too damped to count as a plasmon. The lowest zero that is sharp, or has little loss, is the plasmon at 21.83 eV.", "For light polarised in the direction in which the crystal conducts best, the ε₂ of the transitions between bands is already over 1 at 0.3 eV, the lowest energy that is looked at, so no onset is given. A clear window, in which it stays under 1 just above the plasmon, is looked for only where the plasmon lies under 5 eV.", "At 633 nm, by axis, ε is −6.6 + 22i at 19° from c, 0.47 + 28i along b and 4.6 + 29i at 24° from a. Depending on the polarisation, the reflectance runs from 57 to 61%, a contrast of 4 points.", "The absorption of a small sphere of it in water has no strong, clear peak between 0.5 and 5 eV, but rises to 71 μm² per μm³ by 5 eV. The sphere's plasmon needs ε₁ near −3.5 and a small ε₂.", "From 6.17 eV to 7.09 eV, ε₁ is negative for one polarisation and positive for another, and that is the widest of several such stretches. But to count as hyperbolic it has to be larger in size than ε₂ in both, and no such range is 0.05 eV wide. Within that stretch it comes nearest at 6.60 eV, where ε is −1.1 + 5.2i at 6° from c and 0.71 + 5.1i nearly perpendicular to the bc plane."]}, "run_times": {"this_property": ["r²SCAN single point with independent-particle optics (10 atoms, 320 k-points, 160-point k-mesh for the optics, 199 bands, k·p interpolation between the k-points): 1.8 min on 16 vCPUs (Intel Xeon)."]}}